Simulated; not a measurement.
{"formula": "Au14InSn", "space_group": "P4/mmm", "property": "orbital make-up of the electronic states", "method": {"name": "r²SCAN, with Löwdin's projections of the states", "program": "our DFT code", "known_error": "In our tests on 61 crystals, our DFT code and VASP agreed within 0.05 eV on a centre and 1 point on a share nine times in ten, but another choice of orbitals often changes a share by 10 to 60% of itself, and typically moves a centre by 0.1 eV, or by 0.3 for an early metal's d and 0.7 for a metal's p."}, "notes": ["Our DFT code projects the states on free atoms' orbitals, made orthogonal by Löwdin's method, and our own script averages over energy, so counts and shares are approximate.", "A shell's centre is the mean energy of the middle 80% of its filled states, over all its element's atoms, and its marks are the means around their 10% and 90% points. Its count includes its share of the bonds, so a formally empty shell has one too.", "Energies are from the Fermi level, and states are counted down to −12 eV, or −17 for In 5s, In 5p, Sn 5s and Sn 5p. A shell may have gaps between its marks, so its centre is a mean and needn't be a level. Weight in a distant band can pull a mark far out, and the centre too.", "Densities of states are of both spins, and are converged to about 5%, except beside narrow peaks and in dips. Those at the Fermi level are averaged over about 0.1 eV, so beside a steep edge they take in its tail.", "These states are calculated without spin–orbit coupling, which would split Au 5d, In 5p and Sn 5p."], "caution": "Some of these results are doubtful; see the notes after them.", "values": {"filled_shells": {"Au 5d": {"electrons_per_atom": 9.7, "centre_eV": -4.49, "lower_mark_eV": -6.4, "upper_mark_eV": -2.6}, "In 5s": {"electrons_per_atom": 1.4, "centre_eV": -6.33, "lower_mark_eV": -9.0, "upper_mark_eV": -1.1}, "In 5p": {"electrons_per_atom": 2.4, "centre_eV": -4.4, "lower_mark_eV": -7.7, "upper_mark_eV": -0.6}, "Sn 5s": {"electrons_per_atom": 1.7, "centre_eV": -7.46, "lower_mark_eV": -10.3, "upper_mark_eV": -1.2}, "Sn 5p": {"electrons_per_atom": 2.8, "centre_eV": -4.39, "lower_mark_eV": -7.6, "upper_mark_eV": -0.6}}, "states_at_the_fermi_level_per_eV_per_atom": 0.27, "mean_states_per_eV_per_atom_in_ranges_from_the_fermi_level": {"−1.5 to 0 eV": 0.29, "−0.3 to 0 eV": 0.3, "0 to 0.3 eV": 0.32, "0 to 1.5 eV": 0.29}, "shares_at_the_fermi_level_percent": {"Au 5d": 27, "Sn 5p": 9, "In 5p": 9, "Sn 5s": 4, "In 5s": 3, "the rest": 49}, "states_at_the_fermi_level_per_eV_per_atom_of_its_element": {"Au 5d": 0.081, "In 5s": 0.11, "In 5p": 0.38, "Sn 5s": 0.16, "Sn 5p": 0.39}}, "structure": {"cell": {"a": 5.967, "c": 8.131}, "sites": [["Au", "1a", 0, 0, 0], ["Au", "1c", 0.5, 0.5, 0], ["Au", "2e", 0, 0.5, 0.5], ["Au", "2f", 0, 0.5, 0], ["Au", "8r", 0.2487, 0.2487, 0.2464], ["In", "1b", 0, 0, 0.5], ["Sn", "1d", 0.5, 0.5, 0.5]], "relaxed_in": "r²SCAN", "starting_structure": "a calculated one from the Alexandria database"}, "ground_state": {"method": "r²SCAN", "program": "our DFT code", "energy_above_hull_meV_per_atom": 32, "magnetic_order": "none"}, "notes_on_the_results": {"notes": ["Within 1.5 eV of the Fermi level the density of states, per eV and atom and averaged over about 0.1 eV, is highest (0.36) at −0.60 eV. Within 1.5 eV of the Fermi level it is lowest (0.19) at −1.15 eV.", "The rest of the states lies in shells that aren't named, such as most elements' outer s, or in no orbital, as between the atoms. At the Fermi level it is so large that the named shells are a poor description. Most metals' empty p shells aren't projected on, so their neighbours' counts and shares take in part of that weight.", "The remaining notes are on the crystal's structure and ground state.", "The crystal's relaxation moved far from the starting structure.", "The crystal's relaxation began in space group Amm2 with 16 atoms in the primitive cell, and ended within 0.03 Å of the higher symmetry of space group P4/mmm."]}, "run_times": {"this_property": ["Our DFT code, r²SCAN single point with density of states (16 atoms, 180 k-points, 968-point k-mesh for the density of states): 2.7 min on 16 vCPUs (Intel Xeon)."]}}